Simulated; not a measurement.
{"step": "Sc(acac)3* → Sc(CH3C(O)CHC(CH2)O)(acac)2* + H*", "covered_by": "Sc*, 21 in the cell, or 10.3 a nm²", "abbreviations": {"acac": "acetylacetonate, C5H7O2"}, "face": "Al₃Sc(111)", "about": "Part of a network of reactions for the thermal atomic layer deposition of Al3Sc on itself. The slab was cut from the crystal at rev-vdW-DF2's lattice (a = 4.094 Å), and is 7.3 Å thick, with its lowest 50% of atoms held and Al and Sc outermost. In rev-vdW-DF2 it had the lowest surface energy of 9 endings of 5 low-index faces that aren't polar, each in its smallest cell, at chemical potentials midway between those of the film's equilibria with its two neighbouring solids. In rev-vdW-DF2's tests of this slab with Cl, CO and an adatom, a finer k-mesh than the energies' moved an energy of adsorption by up to 0.03 eV (2.3%), a wider cell (where the site was the same) by 0.04 eV (2.8%), and more held layers by 0.11 eV (7.6%), where the percentages are of those energies' mean size.", "method": "Plane-wave PAW DFT in our DFT code. rev-vdW-DF2 made the structures and vibrations, from starts that learned potentials proposed, and r²SCAN+rVV10, optB88-vdW and RPBE are single points on those structures. optB88-vdW is close kin to rev-vdW-DF2, so their agreement shows little. RPBE has no dispersion, so it binds large fragments too weakly, to the slab and to each other. A star marks what is adsorbed. Energies are electronic, with no zero-point energy unless they say so. PET-MAD ran with D3 dispersion. The slab is Al84Sc28, with its lowest 56 atoms held, in a cell of 2.03 nm² by 27.5 Å, with a dipole correction. Its k-mesh is 2×2 shifted for structures and 2×2 shifted for energies, which are extrapolated from a Gaussian smearing of 0.2 eV. Each energy had a search for lower electronic states. rev-vdW-DF2's also tested for a magnet, and the other methods have spin only where it found one. But r²SCAN+rVV10, which favours magnets, was tried with spin on this layer in any case. In a bond or a structure the slab's atoms are marked (s) and the layer's (l), and z is from the slab's highest atom under the layer alone. Atoms count as bonded within 1.22 times the sum of their covalent radii plus 0.1 Å, and hollows of different stacking aren't told apart. Wavenumbers are with the slab held still, so by the reduced mass the stretch of a bond to one of its atoms is too low, by up to about half where that atom is much the lighter. The layer is held still too, so the stretch of a heavy atom's bond to one of its light atoms can be several times too low. The layer serves as the surface. Its atoms stay near their places in the lowest arrangement found in which all touch the slab, and none of the slab's moves by over about 1.8 Å. Each energy is taken against that layer alone. Whatever the equation names is added to the whole layer. Whether such a layer would form, or last at a process's temperature, isn't tested here. Each reactant and product is at its lowest found, in a cell of its own with the whole layer.", "the_layer_alone_in_rev-vdW-DF2": {"copies_by_their_bonds": {"Sc to 3 Al": 14, "Sc to 1 Sc": 7}, "contacts_of_bonding_length_between_copies": {"Sc–Sc": 63}}, "search": "The learned potential PET-MAD began 18 scans and 40 guesses with the bonds half made, and refined the lowest. DFT tried 3 of its lowest paths, and a lower one may exist. Moves between sites are taken to be faster than the step.", "known_errors": ["Against 15 barriers of small molecules on Ru, Rh, Ir and NiAl, derived from measurements (three are those of functionals that match molecular beams, one of them RPBE), the mean absolute error was 0.41 eV (46% of the mean size) in rev-vdW-DF2, 0.50 (55%) in r²SCAN+rVV10, 0.35 (39%) in optB88-vdW and 0.16 (18%) in RPBE. On average rev-vdW-DF2 put the 7 from the gas 0.56 eV (77%) too low, the 5 splittings on the surface 0.29 eV (31%) too low and the 3 recombinations 0.28 eV (22%) too high. In rev-vdW-DF2, 29 differences between them of over 0.2 eV (0.87 on average) were 58% off, and 86% had the right sign. So rev-vdW-DF2 missed our pass mark (0.2 eV and 25%, with differences under 50% off and 85% right in sign). RPBE met it. Trends between faces are barely tested. No measured case had a halogen, a precursor or a large ligand, or was on Mo or a silicide.", "In all 26 whole reactions that were checked against tabulated enthalpies (of metal halides, carbonyls and RuO₄), all four methods put the way from the gaseous precursor to the film too far uphill, by a mean 1.6 to 1.9 eV a molecule (47% to 57% of the mean size). Their spread doesn't show this error, and how it's shared among the steps is unknown.", "That check is of clean faces. Among spectators only two values were checked, water's binding among O on Ru and CO's barrier to burning among O on Rh (with 0.44 of a layer, against the measured 0.5), and the mean absolute error was 0.18 eV (20% of the mean size) in rev-vdW-DF2, 0.33 (37%) in r²SCAN+rVV10, 0.18 (21%) in optB88-vdW and 0.27 (30%) in RPBE. These are too few for a pass.", "A lower arrangement may exist. A fragment that is no step's reactant has seldom had such a start.", "Of 161 random states and tops on covered faces, a search twice as long from another seed found one lower by over 0.1 eV for 29 (18%), by 1.12 eV at most, and only a higher one for 25. It found one for 1 of the 2 that had none.", "In 14 random cases with no spin in the narrower cells, VASP's r²SCAN+rVV10 gave the saddles' heights over their two ends within 0.008 eV of this program's on average (1.0% of their mean size), and 0.04 eV at worst."], "outcome": "The top is a saddle that was converged on DFT's forces, with a negative curvature along its mode. DFT relaxations from its two sides gave the structures before and after it. Those could stop at 0.05 eV/Å, so either may be a shelf and no true minimum.", "top_above_the_reactants_eV": {"covered": {"rev-vdW-DF2": 0.6, "r²SCAN+rVV10": 0.64, "optB88-vdW": 0.66, "RPBE": 0.7, "range": "0.10 eV, 15% of their mean size (0.06 eV without RPBE)"}, "clean": {"rev-vdW-DF2": 0.7, "r²SCAN+rVV10": 0.69, "optB88-vdW": 0.7, "RPBE": 1.12}}, "top_above_the_free_molecule_eV": {"covered": {"rev-vdW-DF2": -10.98, "r²SCAN+rVV10": -11.53, "optB88-vdW": -11.33, "RPBE": -5.74, "range": "5.79 eV, 59% of their mean size (0.55 eV without RPBE)", "signs": "agree"}, "clean": {"rev-vdW-DF2": -2.22, "r²SCAN+rVV10": -2.42, "optB88-vdW": -2.44, "RPBE": 1.84}}, "rise_of_the_top_from_the_clean_face_eV": {"rev-vdW-DF2": -8.76, "r²SCAN+rVV10": -9.12, "optB88-vdW": -8.89, "RPBE": -7.58, "range": "1.54 eV, 18% of their mean size (0.36 eV without RPBE)", "signs": "agree"}, "rates": {"about": "By transition-state theory, at kT/h over the highest in free energy of the top and the two sides, with no tunnelling, diffusion or count of equivalent paths. Where two fragments meet, a constant is per site, and is to be multiplied by both coverages. The adsorbate's atoms vibrate harmonically on a rigid slab, with imaginary modes and those under 50 cm⁻¹ raised to that, which understates the entropy of what is loosely bound. They leave out the layer's own vibrations and the entropy of its arrangements. The products apart have no energy here, so no rise to them is counted.", "°C": [200, 300, 400], "forward": {"rev-vdW-DF2_zero_point_change_to_the_top_eV": -0.16, "rev-vdW-DF2_prefactor_over_the_top_at_300_°C_per_s": "5.6e+12", "log10_rate_constant_per_s": {"rev-vdW-DF2": [8.0, 8.9, 9.5], "r²SCAN+rVV10": [7.6, 8.5, 9.2], "optB88-vdW": [7.4, 8.4, 9.1], "RPBE": [7.0, 8.0, 8.8], "range": [1.0, 0.9, 0.7], "range_without_RPBE": [0.6, 0.5, 0.4]}}, "from_the_gas": {"about": "Of an ideal gas that is trapped at every collision, and then either leaves or takes this step, on 15 sites a nm².", "collisions_per_site_and_s_at_10_Pa": [4400.0, 4000.0, 3700.0], "log10_chance_per_collision": {"rev-vdW-DF2": [0.0, 0.0, 0.0], "r²SCAN+rVV10": [0.0, 0.0, 0.0], "optB88-vdW": [0.0, 0.0, 0.0], "RPBE": [0.0, 0.0, 0.0], "range": [0.0, 0.0, 0.0], "range_without_RPBE": [0.0, 0.0, 0.0]}}}, "in_rev-vdW-DF2": {"apart": {"Sc(acac)3*": "Sc to 4 Sc; C to 1 Sc (×2); O to 1 Sc; C to 2 Sc (×2); H to 1 Sc (×3); O to 2 Sc (×3); C to 3 Sc (×6); O to 3 Sc (×2)"}, "along_the_path": {"before": {"eV_against_the_top_on_the_structures_mesh": -0.59, "parting_C25–H27_Å": 1.11, "bonded": "Sc to 4 Sc; C to 1 Sc (×2); O to 1 Sc; C to 2 Sc (×2); H to 1 Sc (×3); O to 2 Sc (×3); C to 3 Sc (×6); O to 3 Sc (×2)"}, "top": {"eV_against_the_top_on_the_structures_mesh": 0.0, "parting_C25–H27_Å": 1.37, "bonded": "Sc to 4 Sc; C to 1 Sc (×2); O to 1 Sc; C to 2 Sc (×3); H to 1 Sc (×3); O to 2 Sc (×3); C to 3 Sc (×6); O to 3 Sc (×2); H to 2 Sc"}, "after": {"eV_against_the_top_on_the_structures_mesh": -0.92, "parting_C25–H27_Å": 2.75, "bonded": "Sc to 4 Sc; C to 1 Sc (×3); O to 1 Sc; C to 2 Sc (×3); H to 1 Sc (×3); O to 2 Sc (×3); C to 3 Sc (×5); O to 3 Sc (×2); H to 3 Sc"}}, "at_the_top": {"bonds_to_the_slab_Å": {"Sc1–Sc(l)": [2.94, 3.13, 3.26, 3.38], "C6–Sc(l)": [2.15], "O7–Sc(l)": [2.23], "C8–Sc(l)": [2.26, 2.52], "H9–Sc(l)": [2.12], "C10–Sc(l)": [2.28, 2.46], "C11–Sc(l)": [2.72], "O15–Sc(l)": [2.13, 2.2], "C20–Sc(l)": [2.45, 2.48, 2.7], "O21–Sc(l)": [2.13, 2.14, 2.17], "C22–Sc(l)": [2.3, 2.38, 2.63], "H23–Sc(l)": [2.19], "C24–Sc(l)": [2.49, 2.5, 2.55], "C25–Sc(l)": [2.52, 2.54], "H27–Sc(l)": [2.16, 2.21], "O29–Sc(l)": [2.23, 2.57], "C34–Sc(l)": [2.41, 2.58, 2.79], "O35–Sc(l)": [2.11, 2.26], "C36–Sc(l)": [2.28, 2.4, 2.55], "H37–Sc(l)": [2.12], "C38–Sc(l)": [2.38, 2.52, 2.8], "O43–Sc(l)": [2.11, 2.15, 2.17]}, "own_bonds_Å": {"C2–C6": 1.5, "Sc1–O7": 1.98, "C6–O7": 1.41, "C6–C8": 1.48, "C8–C10": 1.51, "C10–C11": 1.52, "Sc1–O15": 2.09, "C10–O15": 1.49, "C16–C20": 1.52, "C20–O21": 1.47, "C20–C22": 1.53, "C22–C24": 1.5, "C24–C25": 1.46, "C25–H27": 1.37, "Sc1–O29": 2.15, "C24–O29": 1.39, "C30–C34": 1.52, "Sc1–O35": 2.06, "C34–O35": 1.45, "C34–C36": 1.53, "C36–C38": 1.55, "C38–C39": 1.52, "C38–O43": 1.48}, "bader_charge_e": "not given, as its basins were doubtful", "work_function_eV": {"the_layer_alone": 3.72, "with_it": 3.24}, "moment_of_the_cell_μB": 0.27, "wavenumbers_cm-1": "778i 100 105 113 120 127 134 135 140 145 155 166 171 184 188 203 210 213 215 230 230 236 237 246 250 252 256 262 283 294 298 321 326 357 359 364 376 389 406 409 426 427 440 455 459 467 473 479 499 500 525 556 635 644 658 690 715 717 725 735 773 822 847 853 857 881 891 910 944 945 984 993 1003 1004 1012 1027 1028 1043 1043 1061 1078 1094 1095 1110 1115 1159 1188 1206 1225 1270 1315 1343 1346 1349 1350 1354 1359 1360 1362 1379 1409 1411 1412 1412 1422 1427 1432 1437 1446 2567 2581 2674 2695 2855 2871 2872 2876 2885 2891 2927 2937 2940 2954 2973 2981 2985 2987 2995 3010", "structure_Å": "Sc1 0.00 0.00 4.83; C2 3.27 -2.23 6.56; H3 3.38 -1.42 7.31; H4 4.27 -2.59 6.30; H5 2.72 -3.05 7.04; C6 2.55 -1.76 5.32; O7 1.19 -1.42 5.51; C8 3.18 -0.91 4.29; H9 4.28 -1.20 4.28; C10 3.07 0.60 4.27; C11 3.54 1.32 5.53; H12 3.61 2.44 5.43; H13 2.87 1.13 6.39; H14 4.56 0.99 5.78; O15 1.66 1.03 4.07; C16 0.60 4.98 5.62; H17 1.63 5.39 5.67; H18 0.58 4.02 6.17; H19 -0.06 5.69 6.13; C20 0.16 4.81 4.17; O21 1.13 3.93 3.50; C22 -1.29 4.34 4.00; H23 -1.94 5.08 4.54; C24 -1.83 2.98 4.30; C25 -3.21 2.85 4.79; H26 -3.72 3.81 4.99; H27 -4.10 2.35 3.89; H28 -3.36 2.18 5.64; O29 -1.02 1.86 4.49; C30 -3.59 -1.35 5.83; H31 -3.73 -0.28 6.08; H32 -4.58 -1.83 5.94; H33 -2.91 -1.79 6.59; C34 -3.07 -1.53 4.42; O35 -1.78 -0.89 4.28; C36 -2.96 -2.97 3.91; H37 -3.91 -3.44 4.31; C38 -1.81 -3.96 4.18; C39 -1.58 -4.36 5.63; H40 -2.51 -4.74 6.08; H41 -0.82 -5.16 5.70; H42 -1.22 -3.51 6.24; O43 -0.52 -3.50 3.63; Sc(l) -2.67 0.81 3.40; Sc(l) 1.48 -2.67 3.68; Sc(l) 1.18 0.10 2.13; Sc(l) -1.24 -1.93 2.34; Sc(l) 4.17 -0.41 2.32; Sc(l) 2.81 2.63 3.26; Sc(l) -0.39 2.98 2.26; Sc(l) 1.75 5.70 2.50; Sc(l) -1.25 6.35 2.89; Sc(l) -3.36 3.85 2.46; Sc(l) -4.46 -1.77 2.46; Sc(l) -3.52 -4.88 2.81; Sc(l) -0.46 -5.28 2.51"}}, "notes": ["Sc(acac)3* is bound differently on the clean face (Sc to 3 Al; C to 1 Sc (×2); O to 1 Al (×2); C to 1 Al and 1 Sc; C to 1 Al; O to 1 Al and 1 Sc; O to 1 Sc), so the two faces' values are of unlike states.", "The two faces' tops are bound in unlike ways, so their difference includes a change of path."], "doubts": ["Some of these results are doubtful; see the notes after them."], "notes_on_the_results": {"doubts": ["Sc(acac)3* moves an atom of the slab or the layer by 1.01 Å, so it doesn't simply lie on the face as that was cut.", "Sc(acac)3* has a moment in r²SCAN+rVV10 that differs from rev-vdW-DF2's by over 2 μB, so that energy may include the slab's own magnetism.", "On PET-MAD 14 of 112 starts of Sc(acac)3* broke up, so it may split as it lands. Its state is only the lowest that stayed whole.", "The top moves an atom of the slab or the layer by 0.99 Å, so it doesn't simply lie on the face as that was cut.", "The layer alone has a moment in r²SCAN+rVV10 that differs from rev-vdW-DF2's by over 2 μB, so that energy may include the slab's own magnetism."]}, "run_times": ["a search for a fragment's layers with the learned potential PET-MAD (147 atoms): 5,693 s on 16 vCPUs (Intel Xeon).", "anneals by molecular dynamics, and relaxations with a learned potential, and not DFT (133 atoms): 142 s on one shared H100.", "relaxations with a learned potential, and not DFT (133 atoms): 1 s on one shared H100.", "rev-vdW-DF2 relaxation of a slab in our DFT code, 5 runs (133 atoms): 235 to 1,219 s each on 16 vCPUs (AMD EPYC, Intel Xeon).", "rev-vdW-DF2 single point on a slab in our DFT code, with a search for lower electronic states, 4 runs (133 to 176 atoms): 81 to 1,463 s each on 16 vCPUs (AMD EPYC, Intel Xeon).", "a search for a fragment's poses with the learned potential PET-MAD (176 atoms): 4,554 s on 16 vCPUs (AMD EPYC).", "a search for a step's saddles with the learned potential PET-MAD (176 atoms): 2,884 s on 16 vCPUs (Intel Xeon).", "rev-vdW-DF2 search for a saddle and its ends in our DFT code, with the learned potential PET-MAD choosing the steps (176 atoms): 6,814 s on 16 vCPUs (AMD EPYC).", "r²SCAN+rVV10 single point on a slab in our DFT code, with a search for lower electronic states, 3 runs (133 to 176 atoms): 381 to 3,173 s each on 16 vCPUs (AMD EPYC, Intel Xeon).", "optB88-vdW single point on a slab in our DFT code, with a search for lower electronic states, 2 runs (133 to 176 atoms): 54 to 995 s each on 16 vCPUs (AMD EPYC).", "RPBE single point on a slab in our DFT code, with a search for lower electronic states, 2 runs (133 to 176 atoms): 66 to 1,184 s each on 16 vCPUs (Intel Xeon).", "rev-vdW-DF2 force constants of an adsorbate by finite differences in our DFT code, 8 runs (176 atoms): 2,359 to 7,029 s each on 16 vCPUs (AMD EPYC, Intel Xeon)."]}